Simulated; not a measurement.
{"formula": "ScCoC2", "space_group": "P4/nmm", "property": "relaxed structure and formation energy", "method": {"name": "r²SCAN", "program": "dft", "known_error": "On alloys and other crystals with few anions or none in our tests, it missed measured formation enthalpies by 0.05 eV per atom and volumes by 1.5% on average. Its competing phases and elements may have used one too. Put on one zero, their energies agreed within 0.13 meV per atom in nine of ten, but about one magnetic run in fifty ended in another state."}, "notes": ["A learned potential took the relaxation's first steps, and DFT finished it. No distortion of lower symmetry was looked for, except any that an order of spins or orbitals brings, so the crystal may be unstable against one.", "The hull is built from a list of measured and predicted phases of these elements, in the same method. Most of those were relaxed by a learned potential and then loosely by DFT, which in a few left the potential's cell as it was.", "In our tests the cohesive energies of 22 transition metals missed by 0.4 eV per atom on average, and a compound carries its elements' errors in proportion.", "The states at the Fermi level are averaged over about 0.1 eV.", "A label such as C1 counts that element's sites, in the structure's order.", "The formation energy is relative to hcp Sc (ferromagnetic in r²SCAN, unlike the real metal; the moments lower that metal by about 40 meV per Sc atom), ferromagnetic fcc Co (lower in r²SCAN than its usual form) and graphite.", "A real form can lie above another if it is made at high pressure or temperature. DFT can also misrank two forms, as r²SCAN puts rutile above anatase, and hcp Co above bcc.", "r²SCAN puts the magnetic metals Cr, Fe and Co too low in energy beside many of their compounds, so one that has been made can seem unstable, most of all where that element is among its competing phases. In our tests, the formation energies of CoSb, Co₂P, Zr₂Co, HfCo₂, FeGe, FeSi and Cr₃Si lay about 0.1 to 0.2 eV per atom above measured ones, but those of Pt's alloys with Cr or Fe (CrPt₃, FePt, FePt₃ and Fe₃Pt) lay about as far below."], "values": {"formation_energy_eV_per_atom": -0.348, "energy_above_hull_meV_per_atom": 9, "cohesive_energy_eV_per_atom": 6.34, "band_gap_eV": 0.0, "states_at_fermi_level_per_eV_per_atom": 0.11, "unenhanced_sommerfeld_coefficient_mJ_per_K2_per_mol_of_atoms": 0.27, "density_g_per_cm3": 5.31, "volume_Å3_per_atom": 10.0, "magnetic_order": "none", "dimensions_of_bonding": 3, "is_polar": false, "nearest_neighbours_Å": {"C–C": 1.41, "Co–C": 1.99, "Sc–C": 2.2}, "neighbours": {"Sc": "5 C (1 at 2.20 and 4 at 2.36 Å), 4 Co at 2.99 Å and 8 Sc (4 at 3.23 and 4 at 3.34 Å) [4 more C at 2.75 Å]", "Co": "4 C at 1.99 Å, 4 Co at 2.36 Å and 4 Sc at 2.99 Å [CoC₄ tetrahedron, angles 107 to 114°]", "C1": "1 C at 1.41 Å and 5 Sc (1 at 2.20 and 4 at 2.36 Å)", "C2": "1 C at 1.41 Å and 4 Co at 1.99 Å"}, "lowest_mixture_of_other_formulas": [{"formula": "Sc3CoC4", "space_group": "Immm", "share_of_atoms": 0.667, "formation_energy_eV_per_atom": -0.535, "structure_is_from": "the Materials Project"}, {"formula": "C", "share_of_atoms": 0.167}, {"formula": "Co", "share_of_atoms": 0.167}], "energy_above_that_mixture_meV_per_atom": 9}, "structure": {"origin_choice": 2, "cell": {"a": 3.339, "c": 7.173}, "sites": [["Sc", "2c", 0.25, 0.25, 0.3459], ["Co", "2a", 0.75, 0.25, 0], ["C", "2c", 0.25, 0.25, 0.6533], ["C", "2c", 0.25, 0.25, 0.8502]], "relaxed_in": "r²SCAN", "before_relaxation": {"source": "a calculated one from the Materials Project", "space_group": "P4/nmm", "origin_choice": 2, "cell": {"a": 3.343, "c": 7.181}, "sites": [["Sc", "2c", 0.25, 0.25, 0.3457], ["Co", "2a", 0.75, 0.25, 0], ["C", "2c", 0.25, 0.25, 0.6533], ["C", "2c", 0.25, 0.25, 0.8501]]}}, "notes_on_the_results": {"notes": ["Through its 5 C, Sc shares edges with 8 Sc, and corners with 4 Sc (Sc–C–Sc 180°). Through its 4 C, Co shares edges with 4 Co, and corners with 4 Co (Co–C–Co 114°).", "Another structure of this formula, one built by analogy with a form of LuCoC₂, in space group Amm2, lies 7 meV per atom below the crystal. That structure has a formation energy of −0.355 eV per atom and 10.4 Å³ per atom, and is listed with 4 atoms in its primitive cell. On its own mesh of k-points, that structure's gap is zero in r²SCAN.", "The relaxed crystal is itself among the listed phases, one from the Materials Project, and the Materials Project or the COD lists a sample in its space group.", "No lower state came from starting with parallel or opposed spins.", "Its electrons could fill whole bands, but these overlap the next by at least 0.86 eV."]}, "run_times": {"relaxation_and_ground_state": ["r²SCAN single point, 10 runs: from 6 s (8 atoms, 100 k-points, spin-polarised) to 39 s (16 atoms, 256 k-points, spin-polarised, light settings) on 4 vCPUs, summing to 2.6 min.", "r²SCAN single point, 2 runs (16 atoms, spin-polarised, light settings): 8 s (243 k-points) and 13 s (256 k-points) on 16 vCPUs (AMD EPYC).", "r²SCAN relaxation (8 atoms, 486 k-points, 6 steps): 16 s on 4 vCPUs (Intel Xeon).", "r²SCAN single point with band energies (8 atoms, 576 k-points, bands at 256 k-points): 9 s on 4 vCPUs (AMD EPYC).", "Together these used 18 vCPU-minutes."]}}